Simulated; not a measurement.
{"formula": "CsRbSr2As2", "space_group": "P4mm", "property": "refractive index and optical absorption", "method": {"name": "r²SCAN+rVV10 by independent particles, moved to HSE06's gap, without excitons, local fields, phonons or spin–orbit coupling", "program": "dft", "known_error": "In our tests on 54 crystals with direct gaps over 1.2 eV, it missed the refractive index measured below the gap by 3% on average, while Abbe numbers were about a quarter too high, and absorption near the edge was often only half the measured."}, "notes": ["The onsets share the error of HSE06's gap. In our tests on 150 semiconductors to which it gave 1 to 4 eV, HSE06 missed the measured gap by 0.3 eV on average, and was up to about 1 eV too narrow in ionic ones.", "The remaining notes are on the crystal's structure and ground state.", "The gap in r²SCAN+rVV10 is typically 20 to 30% too narrow, by our tests."], "caution": "Some of these results are doubtful; see the notes after them.", "values": {"refractive_index_at_long_wavelengths": 2.39, "electronic_permittivity": 5.72, "refractive_index_at_589_nm": 2.85, "birefringence_at_long_wavelengths": 0.007, "birefringence_at_589_nm": 0.001, "abbe_number": null, "onset_of_direct_absorption_at_1_per_μm_eV": 2.2, "onset_above_band_gap_eV": 0.7, "onset_of_direct_absorption_at_10_per_μm_eV": 2.53, "direct_absorption_at_589_nm_per_μm": 0.014, "efficiency_of_an_ideal_solar_cell_0.5_μm_thick_by_direct_absorption_percent": 11.6}, "structure": {"cell": {"a": 5.421, "c": 8.104}, "sites": [["Cs", "1a", 0, 0, 0], ["Rb", "1b", 0.5, 0.5, 0.2414], ["Sr", "2c", 0.5, 0, 0.6229], ["As", "1a", 0, 0, 0.4348], ["As", "1b", 0.5, 0.5, 0.8131]], "relaxed_in": "r²SCAN+rVV10", "starting_structure": "a calculated one from the Open Quantum Materials Database"}, "ground_state": {"method": "r²SCAN+rVV10", "program": "dft", "energy_above_hull_meV_per_atom": 16, "magnetic_order": "none"}, "notes_on_the_results": {"notes": ["Every transition is moved up by 0.27 eV, which makes the least direct gap 1.74 eV, as in HSE06. The band gap in HSE06 is 1.50 eV, and without phonons nothing is absorbed between the two.", "The transition across r²SCAN+rVV10's least direct gap, at Γ, is forbidden or nearly so: its Kane energy 2|p|²/m is under 0.01 eV. The first transition at that point whose mean Kane energy is 1 eV or more lies 0.43 eV higher.", "Direct absorption that is under 1 per μm, but can still matter in a thick piece, begins at the least direct gap of 1.74 eV.", "Some polarisation reaches 1 per μm at 2.19 eV, and at 2.30 eV all of them do, a spread of 0.11 eV. By axis, it is first reached at 2.19 eV across c and 2.30 eV along c.", "Up to 9 eV, the mean ε₂, smoothed by 0.1 eV, has peaks of 9.2 at 3.5 eV, 11 at 4.5 eV, 2.3 at 7.2 eV and 1.9 at 8.4 eV.", "Light of 589 nm lies above the direct gap, so the index there is the real part of a complex one, which we haven't tested and which can change fast with the wavelength. The mean index rises by 0.4838 from 656 to 486 nm, for an Abbe number of 3.8, which doesn't count, since the crystal absorbs at or near those wavelengths.", "Sunlight (AM1.5G) offers 28.9 mA/cm² above the band gap of 1.50 eV, of which a film 500 nm thick on a mirror, with no reflection at its front, absorbs 10.7 by direct transitions. With only the radiative loss of a perfect absorber with that gap, a film's efficiency would be 11.6%."]}, "run_times": {"this_property": ["HSE06 single point (6 atoms, 64 k-points): 11 s on 16 vCPUs (AMD EPYC).", "r²SCAN+rVV10 single point with independent-particle optics (6 atoms, 64 k-points, 85 bands, k·p interpolation between the k-points): 33 s on 4 vCPUs (AMD EPYC).", "r²SCAN+rVV10 single point with independent-particle optics (6 atoms, 64 k-points, 1 k-point for the optics, 22 empty bands): 18 s on 4 vCPUs (AMD EPYC).", "Together these used 6.3 vCPU-minutes."]}}